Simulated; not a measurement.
{"formula": "Rh2CrSn", "space_group": "I4/mmm", "property": "phonon-limited electrical resistivity", "method": {"name": "Harmonic phonons and their coupling to each spin's electrons by linear response in PBEsol, without spin–orbit coupling, and then the Boltzmann equation with the spins held in the ground state's order, whose result our own script scales to the converged plasma energies", "program": "dft", "known_error": "It leaves out magnons and disorder of the spins, and in our tests it gave 0.24 to 0.79 times the measured resistivities of seven magnets that are ordered at 300 K, and Fe's current a polarisation of 21%, against 77% measured in a film (arXiv:2412.20531)."}, "notes": ["The mesh of phonons stands for a supercell 12 Å wide.", "The resistivity that is given without an axis is the inverse of the conductivity's mean over directions, any mean free path is a mean too, and each plasma energy a root mean square.", "Magnons and disorder of the spins are left out. They add to the resistivity and mix the two spins' currents, the more so the nearer the ordering temperature is, which isn't calculated here.", "A magnet's phonons are interpolated plainly, with no correction from the mesh for the Fermi surface, which can put λ a fifth or more off.", "These numbers are for spins that are held in order, which can itself make directions differ. If the real crystal orders only below 300 K, or not at all, then at 300 K its current isn't polarised, and any disordered moments may scatter more than the phonons do.", "It's in PBEsol since the DFT code's linear response in r²SCAN doesn't take magnets.", "The remaining notes are on the crystal's structure and ground state.", "r²SCAN can give a metal moments that are too large, or that the real one lacks, and can choose the wrong order."], "caution": "Some of these results are doubtful; see the notes after them.", "values": {"resistivity_300K_microohm_cm": 55, "resistivity_by_axis_300K_microohm_cm": {"a": 76, "c": 35}, "current_weighted_mean_free_path_300K_nm": 6.1, "size_of_the_currents_spin_polarisation_percent": 0, "carriers_by_spin": {"each": {"plasma_energy_eV": 1.6, "states_at_fermi_level_per_eV_per_atom": 0.26, "electron_phonon_coupling_lambda": 0.25, "transport_electron_phonon_coupling": 0.28}}}, "structure": {"cell": {"a": 4.108, "c": 7.175}, "sites": [["Rh", "4d", 0, 0.5, 0.25], ["Cr", "2a", 0, 0, 0], ["Sn", "2b", 0, 0, 0.5]], "relaxed_in": "r²SCAN", "starting_structure": "a calculated one from the Materials Project"}, "ground_state": {"method": "r²SCAN", "program": "dft", "energy_above_hull_meV_per_atom": 0, "magnetic_order": "antiferromagnetic"}, "notes_on_the_results": {"notes": ["The values aren't for the structure given, but for the one to which it relaxes again in PBEsol, where its volume is 2.8% smaller and its cell's proportions change by 3%. The moments within its atoms' spheres are 17% below the ground state's.", "The two spins conduct alike along every direction, so the current isn't polarised.", "Any mean free path isn't scaled to the converged plasma energies, and its convergence wasn't checked. With an eighth of the points on the mesh for the Fermi surface, the resistivity differs by up to 9%. For any spin that carries much of the current, the full mesh's density of states is within 3% of the converged one. The phonons' own mesh wasn't refined. At q = (0.5, 0, 0), q = (0.5, 0, 0.5), q = (0.5, 0.5, 0) and q = (0.5, 0.5, 0.5) in the reciprocal axes of the cell that is given, where a distortion would double the magnetic cell, the phonons are merely interpolated, so an instability there could be missed."]}, "run_times": {"this_property": ["PBEsol single point, 2 runs (8 atoms, spin-polarised): 7 s (72 k-points) and 16 s (720 k-points) on 4 vCPUs (AMD EPYC).", "PBEsol relaxation (8 atoms, 300 k-points, spin-polarised, 6 steps): 18 s on 4 vCPUs (AMD EPYC).", "PBEsol DFPT electron–phonon coupling with its ground state and Boltzmann resistivity (8 atoms, 486 k-points, 18-point q-mesh, 9,216-point fine k- and q-mesh, spin-polarised): 61 min on 60 vCPUs (Intel Xeon).", "Together these used 61 vCPU-hours."]}}